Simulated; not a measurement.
{"formula": "Hg2Cd2ZnSe5", "space_group": "I-4m2", "property": "surface energy and band edges", "of": {"face": "(1 0 0)", "termination": "Hg2Cd2ZnSe5, with Hg2Cd2ZnSe5 at 2.12 Å beneath it as cut"}, "method": {"name": "r²SCAN+rVV10 on a slab, with HSE06 for the band edges that are marked so", "program": "dft", "known_error": "In our tests on ten faces, ionisation energies were on average 0.4 eV off in HSE06 and 0.8 in r²SCAN, and up to 1.1 and 1.7 too low (MgO), and seven faces' affinities 0.3 and 0.4 eV off on average, and up to 0.9 and 1.2; the surface energy is untested."}, "notes": ["The cut breaks 3.1 Cd–Se (2.63 to 2.64 Å), 3.1 Hg–Se (2.65 Å) and 1.6 Zn–Se (2.48 Å) bonds per nm², for the two new faces together.", "The slab is bare and stoichiometric. A learned potential (PET-OMat) chose its cut and starting positions, from which r²SCAN+rVV10 relaxed it, with its middle held. A reconstruction may have been missed.", "The values leave out spin–orbit coupling."], "caution": "The crystal's structure or ground state is in some doubt; see the notes after the results.", "values": {"surface_energy_J_per_m2": 0.4, "ionisation_energy_eV": 5.67, "electron_affinity_eV": 5.39, "ionisation_energy_hse06_eV": 5.94, "electron_affinity_hse06_eV": 5.16, "gap_at_face_eV": 0.28, "tensile_surface_stress_averaged_over_directions_N_per_m": 0.4, "outer_atoms_move_out_from_slab_middle_A": {"Hg": -0.53, "Se": {"least": 0.0, "greatest": 0.34}, "Cd": -0.55, "Zn": -0.58}}, "structure": {"cell": {"a": 4.239, "c": 30.427}, "sites": [["Hg", "4e", 0, 0, 0.1977], ["Cd", "4e", 0, 0, 0.406], ["Zn", "2a", 0, 0, 0], ["Se", "2c", 0, 0.5, 0.25], ["Se", "4f", 0, 0.5, 0.0424], ["Se", "4f", 0, 0.5, 0.6452]], "relaxed_in": "r²SCAN+rVV10", "starting_structure": "a calculated one, made by putting other elements into a structure from the Materials Project or the Crystallography Open Database and relaxing it with the learned potential PET-OMat", "slab": {"atoms": 80, "thickness_A": 17.0, "surface_cell": {"a": 4.24, "b": 30.43, "gamma": 90.0}}}, "ground_state": {"method": "r²SCAN+rVV10", "program": "dft", "energy_above_hull_meV_per_atom": 23, "magnetic_order": "none"}, "notes_on_the_results": {"notes": ["The remaining notes are on the crystal's structure and ground state.", "In r²SCAN+rVV10, a gap as narrow as this crystal's is often half the real one, or less."]}, "run_times": {"this_property": ["The learned potential PET-OMat, first guess at the structure, which DFT may not use (10 atoms): 8 s on 4 vCPUs (AMD EPYC).", "The learned potential PET-OMat, screening and relaxations of candidate slabs, 3 runs (at most 128 atoms): from 46 s (1 face) to 5.5 min (14 faces) on 16 vCPUs (AMD EPYC), summing to 7.1 min.", "r²SCAN+rVV10 single point, 13 runs: from 14 s (10 atoms, 112 k-points) to 1.8 min (80 atoms, 10 k-points, cell with vacuum) on 16 vCPUs (AMD EPYC), summing to 11 min.", "r²SCAN+rVV10 single point, 2 runs: 26 s (20 atoms, 9 k-points, cell with vacuum) and 49 s (10 atoms, 160 k-points) on 4 vCPUs (AMD EPYC).", "r²SCAN+rVV10 relaxation in a fixed cell, 6 runs (cell with vacuum): from 58 s (40 atoms, 16 k-points, 4 steps) to 4.6 min (80 atoms, 8 k-points, 7 steps) on 16 vCPUs, summing to 12 min.", "r²SCAN+rVV10 single point with band energies, 3 runs (cell with vacuum): from 93 s (40 atoms, 25 k-points, bands at 38 k-points) to 4.5 min (80 atoms, 10 k-points, bands at 13 k-points) on 16 vCPUs (AMD EPYC), summing to 9.9 min.", "r²SCAN+rVV10 single point with band energies (10 atoms, 81 k-points, bands at 1 k-point): 15 s on 4 vCPUs (AMD EPYC).", "HSE06 single point (10 atoms, 81 k-points): 27 s on 16 vCPUs (AMD EPYC).", "HSE06 single point with band energies (10 atoms, 81 k-points, bands at 3 k-points): 97 s on 16 vCPUs (Intel Xeon).", "HSE06 single point, 3 runs (cell with vacuum): from 66 s (20 atoms, 9 k-points) to 4.4 min (50 atoms, 4 k-points) on 16 vCPUs (AMD EPYC), summing to 9.5 min.", "Together these used 14 vCPU-hours.", "These runs were for 3 cuts of its faces together."]}}